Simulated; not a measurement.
{"formula": "SiC", "space_group": "P6_3mc", "property": "a dopant's or impurity's charge states, levels and formation energy", "of": {"defect": "interstitial Mg"}, "series": ["Guests between the atoms in SiC (P6_3mc)", "Mg between the atoms in different crystals"], "results": {"r²SCAN": {"method": {"name": "r²SCAN supercell at one k-point, searched from several starting structures in PBEsol, corrected for its size, and set against HSE06's band edges, with the energies of the states that are stable or nearly so from a larger supercell of 184 atoms", "program": "VASP 6.6.1 for the supercells and the alignment of the band edges, and our DFT code for the host's permittivities, gap in HSE06 and competing phases, with our own scripts for the search, the relaxations and the size correction", "known_error": "As it's run here, against 10 measured levels of interstitials (all in Si or Ge), this method was 0.08 eV off on average, or 7% of the gap (18% at worst), where guessing mid-gap is 27% off. Any that it didn't find in the gap (2) count as at its edge. That passed our mark. The tests of the method as it's run here weren't blind: the calculation, and our rules for which values count, were refined after results on those cases had been seen, though nothing was fitted to them. Formation energies were checked only for 8 interstitial 3d metals in Si, and were 0.43 eV (16%) from measured ones on average, and mostly too low.", "formation_energies": "They are VASP's, all raised by 0.02 eV, which is our DFT code's difference from it on single points at a charge of +2, each with its own elements. That is because VASP's PAW files here are lighter."}, "values": {"host_band_gap_in_HSE06_eV": 3.14, "stable_charges": [2, 1, 0], "further_charges_may_be_stable": true, "transition_levels": [{"charges": "+2/+1", "rests_on": "a hydrogen-like model with r²SCAN's band mass", "above_valence_band_eV": 2.95, "below_conduction_band_eV": 0.19, "kind": "shallow donor"}, {"charges": "+1/0", "rests_on": "a hydrogen-like model with r²SCAN's band mass", "above_valence_band_eV": 3.09, "below_conduction_band_eV": 0.05, "kind": "shallow donor"}], "formation_energy_with_fermi_level_at_valence_band_top_eV": {"+2": 2.03, "+1": 4.98, "0": 8.07}, "formation_energy_with_fermi_level_in_mid_gap_eV": 5.17, "growth_for_these_energies": {"favours_the_defect": "most", "chemical_potentials_from_elements_at_0_K_eV": {"Mg": -0.01}, "in_equilibrium_with": ["elemental C", "solid Mg₂Si from the Materials Project"]}}, "bader_charges": {"method": "Bader's partition of r²SCAN's density in our DFT code, on VASP's structures and spins, in units of e. They are usually much smaller than formal charges.", "by_the_cell's_charge": {"+2": {"guest": 1.65, "nearest_neighbours": [{"element": "Si", "count": 6, "mean_charge": 2.82, "in_the_perfect_crystal": 2.89}, {"element": "C", "count": 6, "mean_charge": -2.86, "in_the_perfect_crystal": -2.89}]}}}, "second_code": {"method": "Our DFT code repeated the stable states in r²SCAN as single points on VASP's structures and spins, with its own PAW files and its own energies of the elements. It then searched each for a lower electronic state, with the spin free and the atoms held. The structures, the band edges, any change in a larger supercell and any hydrogen-like estimate are taken from the first calculation, so those aren't checked.", "formation_energy_from_the_elements_in_mid_gap": {"VASP_eV": 5.13, "dft_eV": 5.16, "difference_as_percent": 0.4}, "search_by_charge": {"+2": "It found no state more than 0.05 eV lower."}}}, "HSE06": {"method": {"name": "HSE06 supercell at one k-point, with the atoms relaxed from where r²SCAN left them after a search in PBEsol, and corrected for its size, with r²SCAN's changes of energy in a larger supercell of 184 atoms", "program": "Our DFT code, after the semilocal runs in VASP 6.6.1, with our own scripts for the search, the relaxations and the size correction", "known_error": "As it's run here, against 9 measured levels of interstitials (all in Si or Ge), this method was 0.13 eV off on average, or 12% of the gap (28% at worst), where guessing mid-gap is 26% off. Any that it didn't find in the gap (2) count as at its edge. That missed our pass mark, since it lacked over a fifth of the levels. It gave no value for 1 more. The tests of the method as it's run here weren't blind: the calculation, and our rules for which values count, were refined after results on those cases had been seen, though nothing was fitted to them."}, "values": {"host_band_gap_eV": 3.14, "stable_charges": [2, 1, 0], "further_charges_may_be_stable": true, "transition_levels": [{"charges": "+2/+1", "rests_on": "a hydrogen-like model with r²SCAN's band mass", "above_valence_band_eV": 2.95, "below_conduction_band_eV": 0.19, "kind": "shallow donor"}, {"charges": "+1/0", "rests_on": "a hydrogen-like model with r²SCAN's band mass", "above_valence_band_eV": 3.09, "below_conduction_band_eV": 0.05, "kind": "shallow donor"}]}}, "DD-RSH-CAM": {"method": {"name": "DD-RSH-CAM supercell at one k-point, with the atoms relaxed from where r²SCAN left them after a search in PBEsol, and corrected for its size, with r²SCAN's changes of energy in a larger supercell of 184 atoms", "program": "Our DFT code, after the semilocal runs in VASP 6.6.1, with our own scripts for the search, the relaxations and the size correction", "known_error": "As it's run here, against 9 measured levels of interstitials (all in Si or Ge), this method was 0.23 eV off on average, or 20% of the gap (54% at worst), and mostly too high, where guessing mid-gap is 26% off. Any that it didn't find in the gap (2) count as at its edge. That missed our pass mark, since it lacked over a fifth of the levels. It gave no value for 1 more. The tests of the method as it's run here weren't blind: the calculation, and our rules for which values count, were refined after results on those cases had been seen, though nothing was fitted to them."}, "values": {"host_band_gap_eV": 3.34, "stable_charges": [2, 1, 0], "further_charges_may_be_stable": true, "transition_levels": [{"charges": "+2/+1", "rests_on": "a hydrogen-like model with r²SCAN's band mass", "above_valence_band_eV": 3.15, "below_conduction_band_eV": 0.19, "kind": "shallow donor"}, {"charges": "+1/0", "rests_on": "a hydrogen-like model with r²SCAN's band mass", "above_valence_band_eV": 3.29, "below_conduction_band_eV": 0.05, "kind": "shallow donor"}]}}}, "agreement": "The functionals r²SCAN, HSE06 and DD-RSH-CAM agree that this defect can turn positive (a donor level), and that it is stable at a charge of +2, +1 and 0. A level counts here however deep it is, and needn't dope the crystal. Further charges may be stable in each. Of the levels that can be compared, (+1/0) differs most: r²SCAN, HSE06 and DD-RSH-CAM make it shallow by the same hydrogen-like model, and differ by 1% of the gap. These results aren't independent: the hybrids start from r²SCAN's structures and spins, or from each other's, and try no other charge, and r²SCAN takes HSE06's band edges.", "formation_energy_from_the_elements_in_mid_gap": {"about": "The guest comes from its element at 0 K, and any atom that it replaces returns to its own, so no compound limits their chemical potentials. The Fermi level is in the middle of HSE06's gap, and each method has its own lowest charge there. The elements have r²SCAN's structures and magnetic orders in each method, but for weak moments and moves worth under 0.05 eV, and any change that r²SCAN found in a larger supercell is added in each. Unless it's noted otherwise, the r²SCAN and rev-vdW-DF2 values are VASP's, shifted by our DFT code's difference from it on single points in r²SCAN. The HSE06 value comes from the same code and supercells as its levels, with no dispersion forces. The rev-vdW-DF2 value comes from single points in VASP on r²SCAN's structures and spins, at each charge within 0.5 eV of the lowest in r²SCAN. HSE06's and rev-vdW-DF2's formation energies haven't been checked against measurements.", "r²SCAN": {"program": "VASP, shifted towards our DFT code", "charge": 2, "energy_eV": 5.16}, "HSE06": {"program": "our DFT code", "charge": 2, "energy_eV": 5.29, "by_charge_with_fermi_level_at_valence_band_top_eV": {"+2": 2.15}}, "rev-vdW-DF2": {"program": "VASP, shifted towards our DFT code", "charge": 2, "energy_eV": 5.28}, "agreement": {"on_the_sign": "they agree", "spread_eV": 0.13, "spread_as_percent_of_the_mean_size": 2}}, "explaining_quantities": {"about": "These are for the first supercell, and the charges that came out stable, except those whose energy is only an estimate. Each functional relaxes from the last one's structure, and stops once it's predicted to gain under 8 meV more (16 in r²SCAN, after its first step), so distances may be a few hundredths of an Å off its own minimum, or still the last one's. One k-point can split bonds that should be equal, by as much as 6% for a soft centre in a narrow gap, and so a splitting of that size doesn't show a real distortion. A guest's move off its site may be false too. Orbitals are Kohn–Sham ones at the supercell's one k-point, which misses the band edges, and count from that functional's own valence-band top with no correction for the cell's charge, so they aren't transition levels. The nearest atoms needn't all be bonded.", "host_band_edges_on_r²SCAN's_structure_with_the_mean_potentials_aligned": {"r²SCAN": {"valence_band_top_eV": 0.0, "conduction_band_bottom_eV": 2.61}, "HSE06": {"valence_band_top_eV": -0.48, "conduction_band_bottom_eV": 2.66}}, "host_static_permittivity_in_r²SCAN_principal_values": [9.8, 9.8, 10.4], "r²SCAN": {"moments_and_shares": "within VASP's atomic spheres", "by_charge": {"+2": {"nearest_atoms_Å": {"C": [2.03, 2.03, 2.03, 2.37, 2.37, 2.38], "Si": [2.22, 2.23, 2.24, 2.48, 2.48, 2.48]}, "largest_move_of_a_host_atom_Å": 0.21, "the_cell's_moment_μB": 0, "highest_filled_orbital": {"eV": -0.27, "percent_on_the_guest": 0}, "lowest_empty_orbital": {"eV": 2.79, "percent_on_the_guest": 2}}}}, "HSE06": {"moments_and_shares": "Hirshfeld's and Voronoi's, in our DFT code", "by_charge": {"+2": {"nearest_atoms_Å": {"C": [2.03, 2.03, 2.03, 2.37, 2.37, 2.37], "Si": [2.24, 2.24, 2.24, 2.47, 2.47, 2.47]}, "largest_move_of_a_host_atom_Å": 0.22, "the_cell's_moment_μB": 0, "highest_filled_orbital": {"eV": -0.28, "percent_on_the_guest": 0}, "lowest_empty_orbital": {"eV": 3.33, "percent_on_the_guest": 1}}}}, "DD-RSH-CAM": {"moments_and_shares": "Hirshfeld's and Voronoi's, in our DFT code", "by_charge": {"+2": {"nearest_atoms_Å": {"C": [2.02, 2.02, 2.02, 2.37, 2.37, 2.37], "Si": [2.24, 2.24, 2.24, 2.47, 2.47, 2.47]}, "largest_move_of_a_host_atom_Å": 0.22, "the_cell's_moment_μB": 0, "highest_filled_orbital": {"eV": -0.29, "percent_on_the_guest": 0}, "lowest_empty_orbital": {"eV": 3.55, "percent_on_the_guest": 1}}}}}, "structure": {"host": {"relaxed_in": "r²SCAN", "relaxed_by": "our DFT code", "cell": {"a": 3.078, "c": 10.077}, "sites": [["Si", "2a", 0, 0, 0], ["Si", "2b", "1/3", "2/3", 0.2501], ["C", "2a", 0, 0, 0.1874], ["C", "2b", "1/3", "2/3", 0.4381]], "starting_structure": "a calculated one from the Alexandria database"}, "defect_in_r²SCAN": {"supercell_vectors_Å": [[0.0, 0.0, 10.077], [9.233, 5.331, 0.0], [0.0, 10.662, 0.0]], "the_16_nearest_atoms_from_the_guest_by_charge_Å": {"+2": [["C", -1.57, 0.9, 0.92], ["C", 1.56, 0.9, 0.93], ["C", 0.0, -1.81, 0.93], ["Si", 1.69, 0.98, -1.07], ["Si", -0.01, -1.96, -1.07], ["Si", -1.71, 0.98, -1.07], ["C", -0.01, 1.76, -1.59], ["C", 1.52, -0.88, -1.59], ["C", -1.53, -0.88, -1.59], ["Si", 1.62, -0.94, 1.62], ["Si", -1.62, -0.94, 1.62], ["Si", 0.0, 1.87, 1.62], ["Si", 3.08, -1.78, -0.96], ["Si", -0.01, 3.56, -0.96], ["Si", -3.09, -1.78, -0.96], ["C", 3.1, -1.79, 0.93]]}}}, "notes": {"on all the methods": ["Charges from +2 to 0 were calculated, in a supercell of 96 atoms whose images lie 10.1 Å apart. There, at one mean-value k-point, away from Γ, VASP relaxed 26 defect structures with PBEsol, and then, with r²SCAN, the best at each charge that the defect held. A relaxation stops, often at its first step in the second functional, once it is predicted to gain under 4 meV more in the first or 8 meV in the second (16 after its first step), and that gain is counted. One that runs out of steps may have up to 50 meV left. The size correction (after Kumagai and Oba) uses a static permittivity of 9.8 to 10.4 by axis. Of the structures in PBEsol, 12 began from random places, at a charge of +2. Where PBEsol left other forms near the best there, the lowest few were relaxed in r²SCAN too. That stage found no clearly lower state that is counted.", "No run was made at a negative charge, since the search stops where PBEsol shows no level of the defect's own for more electrons, so such a state isn't ruled out.", "Only its likeliest places and some random ones were calculated, so a lower one may have been missed.", "A guest that takes a host atom's site, and leaves that atom between the others, can count as this defect too, but the search often misses such forms. The values aren't compared with those of the two as separate defects, which may cost less.", "Only the nearest neighbours are listed, so longer bonds may be left out.", "Every value leaves out spin–orbit coupling, which in r²SCAN hardly changes the host's gap.", "The host was relaxed with its symmetry kept. On a coarser k-mesh that both codes took, VASP's gap with the supercell's PAW files differs from our DFT code's in HSE06 by +0.004 eV (+0.1%), and in DD-RSH-CAM by +0.027 eV (+0.8%).", "DD-RSH-CAM's share of exact exchange comes from the electronic permittivity in r²SCAN, and wasn't made self-consistent. Fitted to the screening in the random-phase approximation on r²SCAN's bands, its inverse range is 1.45 Å⁻¹.", "The search can still miss a lower structure. In 91 settled defects of a random sample, twelve further random starting structures at each charge that they held lowered the least energy at some Fermi level by over 0.1 eV in 11, in r²SCAN's first supercell. The median of those falls was 0.4 eV (17% of the gap), and the largest 1.9 eV. Counting unstable charges too, 27 of 424 states fell by over 0.1 eV. This record's values include no such further random structures.", "To scale any error here, 0.1 eV is 3.2% of this crystal's gap in HSE06. The tests and other runs of ours that the methods' notes cite mostly used earlier builds of the programs."], "on r²SCAN": ["Aligned by the mean electrostatic potential, HSE06's valence-band top lies 0.48 eV below r²SCAN's, and its conduction-band bottom 0.05 eV above r²SCAN's, whose gap is 2.61 eV with the supercell's settings. Unless it is said below, a deep level stays put while those edges move, so its depth changes by that edge's shift.", "With r²SCAN, VASP also relaxed the states that are stable or nearly so in a larger supercell, of 184 atoms whose images lie 13.0 Å apart, and corrected them likewise. That changed their energies by −0.06 eV at +2. The results include those changes, while the structures are the first cell's. Any other charge takes the change of the nearest one that was repeated. Counting from the valence-band top, the first cell alone gave (+2/+1) shallow, about 0.19 eV from the conduction-band bottom by a hydrogen-like model; (+1/0) shallow, about 0.048 eV from the conduction-band bottom by a hydrogen-like model.", "The level (+2/+1) is shallow: no deeper state of its electron was found by a search that began in PBEsol, and a hydrogen-like model with a calculated band mass of 0.35 free-electron masses binds it by roughly 0.19 eV. The level (+1/0) is shallow: no deeper state of its electron was found by a search that began in PBEsol, and a hydrogen-like model with a calculated band mass of 0.35 free-electron masses binds it by roughly 0.048 eV.", "At a charge of +2, it has 6 C at 2.03 to 2.38 Å and 6 Si at 2.22 to 2.48 Å.", "From its element at 0 K, whatever else that would form, it costs 0.01 eV less.", "HSE06 often makes so wide a gap too narrow, by a few tenths of an eV or, in the widest, by over 2 eV, so levels may lie further from one edge or both than is given, and one just inside the true gap may be missed. The edges' error also passes into the formation energies of charged states, and of those with a shallow or localised carrier.", "The chemical potentials rest on energies at 0 K in r²SCAN, by our DFT code, of the elements, the host and any competing phases, each relaxed within its symmetry and searched for lower magnetic states in small cells. Those phases were picked from lists of known and predicted crystals by earlier calculations and learned potentials' estimates, so one may have been missed. Unmeasured cells that seem to be only the host with a little of the guest weren't counted."], "on HSE06": ["Our DFT code then relaxed the perfect cell and two of the defect's structures in HSE06, on the same lattice. The perfect cell's atoms hardly moved. The valence-band top and the gap of 3.14 eV are HSE06's by our DFT code for the crystal's own cell, whose atoms were relaxed likewise, but on a k-mesh and with its symmetry kept. That hardly changed the gap.", "At each structure's end our DFT code searched for a lower electronic state, with the net spin free. The atoms were held in that search, so it can miss a state that is lower only once they have moved. For the states that count it found none more than 0.03 eV lower.", "With r²SCAN, VASP also relaxed the states that are stable or nearly so in a larger supercell, of 184 atoms whose images lie 13.0 Å apart, and corrected them likewise. That changed their energies by −0.06 eV at +2. HSE06 wasn't run in that cell, and its energies at those charges are given the same changes. Any other charge takes the change of the nearest one that was repeated.", "As the Fermi level rises through the gap, the defect's charge goes from +2 to +1, then 0. (+2/+1) is shallow: no deeper state of its electron was found, and a hydrogen-like model with a calculated band mass of 0.35 free-electron masses binds it by roughly 0.19 eV. (+1/0) is shallow: no deeper state of its electron was found, and a hydrogen-like model with a calculated band mass of 0.35 free-electron masses binds it by roughly 0.048 eV. No negative state was found to be stable in the gap.", "Counting from the valence-band top, the study from r²SCAN's energies, in the same gap, has (+2/+1) shallow, about 0.19 eV from the conduction-band bottom by a hydrogen-like model; (+1/0) shallow, about 0.048 eV from the conduction-band bottom by a hydrogen-like model.", "At a charge of +2, it has 6 C at 2.03 to 2.37 Å and 3 Si at 2.24 Å.", "In HSE06 some of the charge is in a band at a charge of +1, so that state is left out.", "The defect's own relaxation in HSE06 gained 0.01 eV at +2.", "These further numbers aren't settled. A state at a charge of +1 isn't counted, since some of the charge is in a band. If it is counted, then by HSE06's own states, at +2 and +1, (+2/+1) lies 0.38 eV below the conduction-band bottom. The energy of so spread an electron depends on the cell. At its one k-point, the perfect crystal's lowest empty level lies 0.40 eV above the conduction-band bottom, and the electron gains up to 0.13 eV by exchange with itself.", "A shallow level's depth isn't the hybrid's own, since the model takes the mass and permittivity that the study in r²SCAN used. HSE06 often makes so wide a gap too narrow, by a few tenths of an eV or, in the widest, by over 2 eV, so levels may lie further from one edge or both than is given, and one just inside the true gap may be missed."], "on DD-RSH-CAM": ["Our DFT code then relaxed the perfect cell and two of the defect's structures in DD-RSH-CAM, on the same lattice. The perfect cell's atoms hardly moved. The valence-band top and the gap of 3.34 eV are DD-RSH-CAM's by our DFT code for the crystal's own cell, whose atoms were relaxed likewise, but on a k-mesh and with its symmetry kept. That hardly changed the gap. DD-RSH-CAM's share of exact exchange falls from 100% at short range to 15% at long range, which is the inverse of the crystal's electronic permittivity, and is half way between at 0.3 Å.", "At each structure's end our DFT code searched for a lower electronic state, with the net spin free. The atoms were held in that search, so it can miss a state that is lower only once they have moved. For the states that count it found none more than 0.03 eV lower.", "With r²SCAN, VASP also relaxed the states that are stable or nearly so in a larger supercell, of 184 atoms whose images lie 13.0 Å apart, and corrected them likewise. That changed their energies by −0.06 eV at +2. DD-RSH-CAM wasn't run in that cell, and its energies at those charges are given the same changes. Any other charge takes the change of the nearest one that was repeated.", "As the Fermi level rises through the gap, the defect's charge goes from +2 to +1, then 0. (+2/+1) is shallow: no deeper state of its electron was found, and a hydrogen-like model with a calculated band mass of 0.35 free-electron masses binds it by roughly 0.19 eV. (+1/0) is shallow: no deeper state of its electron was found, and a hydrogen-like model with a calculated band mass of 0.35 free-electron masses binds it by roughly 0.048 eV. No negative state was found to be stable in the gap.", "Counting from the valence-band top, the study from r²SCAN's energies, in HSE06's gap of 3.1 eV, has (+2/+1) shallow, about 0.19 eV from the conduction-band bottom by a hydrogen-like model; (+1/0) shallow, about 0.048 eV from the conduction-band bottom by a hydrogen-like model.", "At a charge of +2, it has 6 C at 2.02 to 2.37 Å and 3 Si at 2.24 Å.", "In DD-RSH-CAM some of the charge is in a band at a charge of +1, so that state is left out.", "The defect's own relaxation in DD-RSH-CAM gained 0.01 eV at +2.", "These further numbers aren't settled. A state at a charge of +1 isn't counted, since some of the charge is in a band. If it is counted, then by DD-RSH-CAM's own states, at +2 and +1, (+2/+1) lies 0.51 eV below the conduction-band bottom. The energy of so spread an electron depends on the cell. At its one k-point, the perfect crystal's lowest empty level lies 0.41 eV above the conduction-band bottom, and the electron gains up to 0.27 eV by exchange with itself.", "A shallow level's depth isn't the hybrid's own, since the model takes the mass and permittivity that the study in r²SCAN used."]}, "run_times": ["HSE06 single point, with a search for lower states, in our DFT code (96 atoms): 147 s on 8 vCPUs (AMD EPYC).", "HSE06 relaxation, with a search for lower states, in our DFT code, 2 runs (96 to 97 atoms): 65 to 369 s each on 8 vCPUs (AMD EPYC).", "HSE06 band edges of the host in our DFT code, 2 runs (8 atoms): 6 to 9 s each on 16 vCPUs (AMD EPYC).", "HSE06 relaxation of the host's own cell in our DFT code (8 atoms): 11 s on 8 vCPUs (AMD EPYC).", "HSE06 relaxation, with a search for lower states, in our DFT code (97 atoms): 12 s on one H200.", "DD-RSH-CAM single point, with a search for lower states, in our DFT code (96 atoms): 237 s on 8 vCPUs (AMD EPYC).", "DD-RSH-CAM relaxation, with a search for lower states, in our DFT code (96 atoms): 75 s on 8 vCPUs (AMD EPYC).", "DD-RSH-CAM band edges of the host in our DFT code, 2 runs (8 atoms): 7 to 9 s each on 16 vCPUs (AMD EPYC).", "DD-RSH-CAM relaxation of the host's own cell in our DFT code (8 atoms): 19 s on 8 vCPUs (AMD EPYC).", "DD-RSH-CAM relaxation, with a search for lower states, in our DFT code, 2 runs (97 atoms): 23 to 27 s each on one H200.", "HSE06 single point of a reference in our DFT code (2 atoms): 15 s on 8 vCPUs (AMD EPYC).", "r²SCAN single point, with a search for lower states, in our DFT code, 2 runs (96 to 97 atoms): 39 to 98 s each on 8 vCPUs (AMD EPYC, Intel Xeon).", "r²SCAN single point of a reference in our DFT code (2 atoms): 4 s on 8 vCPUs (AMD EPYC)."]}